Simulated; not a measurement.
{"formula": "UFeSi", "space_group": "Pnma", "property": "optical response and colour of a metal", "method": {"name": "r²SCAN", "program": "dft", "known_error": "In our tests on 21 metals, its reflectance near 633 nm missed the measured one by 4 percentage points in the median, but by 19 to 28 in copper, TiN and AuAl₂, and in an earlier test by 38 in VN."}, "notes": ["The spectrum is that of independent particles, without local fields or spin–orbit coupling. The free electrons' damping isn't calculated, but taken as 0.1 eV. The transitions between bands are smeared by 0.1 eV, and their lifetimes, which would smooth peaks and dips, are left out.", "A reflectance is a flat surface's at normal incidence, and the colour is that of its mirror reflection in daylight. They and ε are means over polarisations. The film is free-standing and has that mean ε, and the sunlight is AM1.5G. The sphere is far smaller than the wavelength, and a value for a range is a mean over photon energy.", "These are the figures of the magnetic order that is given, and can change much with that order. The plasma energy and colour can be far off if the moments are false. Correlation, which makes the electrons of a narrow f band heavier, is left out, so the real plasma energies are probably lower. r²SCAN misplaces the f levels of uranium, so the transitions from or to them are unreliable.", "The lowest plasmon is taken as the first energy at which ε₁ rises through zero with an ε₂ under 2, or under 5 if that zero is sharp. The strongest peak of energy loss can lie far higher. Over 8 eV ε₁ often grazes zero, so the plasmon can be many eV wide, and another zero could have counted. Its energy hasn't been tested against measurement.", "The remaining notes are on the crystal's structure and ground state.", "A partly filled 5f shell has several states in r²SCAN, and a calculation can end in one that is up to 0.1 eV per atom above the lowest, with another gap and another ranking of the magnetic orders. In our tests, r²SCAN's volumes for metals with moments on uranium ran from 4% too small to 7% too large.", "DFT can miss strong correlation in the 5f bands of uranium, so the real states at the Fermi level may be quite different.", "r²SCAN can give a metal moments that are too large, or that the real one lacks, and can choose the wrong order."], "caution": "The crystal's structure or ground state is in some doubt; see the notes after the results.", "structure": {"cell": {"a": 7.13, "b": 4.233, "c": 6.578}, "sites": [["U", "4c", 0.0214, 0.25, 0.1781], ["Fe", "4c", 0.356, 0.25, 0.944], ["Si", "4c", 0.195, 0.25, 0.6139]], "relaxed_in": "r²SCAN", "starting_structure": "a measured one from the Crystallography Open Database"}, "values": {"unscreened_plasma_energy_of_free_electrons_eV": 2.52, "least_unscreened_plasma_energy_over_polarisations_eV": 2.24, "polarisation_of_plasmon_and_onset": "along c", "lowest_plasmon_eV": 16.86, "interband_onset_eV": null, "reflectance_percent": {"450 nm": 52, "550 nm": 53, "633 nm": 56, "650 nm": 57}, "permittivity_at_633_nm": {"ε1": 0.88, "ε2": 24}, "interband_ε2": {"0.5 eV": 62, "0.75 eV": 49, "1 eV": 39, "1.25 eV": 37, "1.5 eV": 34, "2 eV": 23, "3 eV": 16, "5 eV": 11}, "colour_CIELAB": {"L*": 78, "a*": 1, "b*": 1, "C*": 2}, "sunlight_absorbed_by_an_opaque_piece_percent": 42, "daylight_through_a_10_nm_film_percent": 20, "width_of_hyperbolic_range_eV": 0.0, "absorption_of_a_small_sphere_in_water_um2_per_um3": {"400 to 700 nm": 13, "700 to 1350 nm": 3.9}, "mean_interband_ε2_from_800_to_2500_nm": 42}, "ground_state": {"method": "r²SCAN", "program": "dft", "energy_above_hull_meV_per_atom": 0, "magnetic_order": "ferrimagnetic", "kind_of_order_is_decided_in_this_method": false}, "notes_on_the_results": {"notes": ["The free electrons' plasma energy is 2.52 eV (2.6 along a, 2.2 along b and 2.7 along c). The plasmon is given for light polarised along c, where the crystal conducts best. That polarisation's ε₁ first rises through zero at 0.40 eV, but with an ε₂ of 98 that is too damped to count as a plasmon. The lowest zero that is sharp, or has little loss, is the plasmon at 16.86 eV.", "For light polarised along c, the ε₂ of the transitions between bands is already over 1 at 0.3 eV, the lowest energy that is looked at, so no onset is given. A clear window, in which it stays under 1 just above the plasmon, is looked for only where the plasmon lies under 5 eV.", "At 633 nm, by axis, ε is 2.1 + 24i along a, 3.5 + 21i along b and −3.0 + 27i along c. Depending on the polarisation, it reflects 55% along a, 52% along b and 61% along c, a contrast of 9 points.", "The absorption of a small sphere of it in water has no strong, clear peak between 0.5 and 5 eV, but rises to 44 μm² per μm³ by 5 eV. The sphere's plasmon needs ε₁ near −3.5 and a small ε₂.", "From 1.54 eV to 3.47 eV, ε₁ is negative for one polarisation and positive for another, and that is the widest of several such stretches. But to count as hyperbolic it has to be larger in size than ε₂ in both, and no such range is 0.05 eV wide. Within that stretch it comes nearest at 2.63 eV, where ε is 1.3 + 18i along a, 2.6 + 19i along b and −2.8 + 21i along c.", "The remaining notes are on the crystal's structure and ground state.", "Started from a learned potential's guess instead, DFT relaxes the crystal into another form, with space group Pnma and 15.94 Å³ per atom, which is 3 meV per atom lower.", "The ground state's moments on uranium are the spins alone, without the orbital moments that spin–orbit coupling brings. The real moments on uranium, and their order, may be quite different, and in many such metals they vanish.", "The magnetic order is undecided, since the lowest states are too close to rank with confidence.", "Spin–orbit coupling takes the ground state's density of states at the Fermi level from 0.74 to 0.92 per eV per atom. So large a change may come from a sharp peak, and is then unreliable."]}, "run_times": {"this_property": ["r²SCAN single point with independent-particle optics (12 atoms, 480 k-points, 128 empty bands, spin-polarised): 31 min on 16 vCPUs (AMD EPYC)."]}}